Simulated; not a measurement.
{"series": "Monolayers with Pt on the site of an anion beside a vacancy on the site of an anion across the layer", "what_changes": "the host", "about": "These values are gathered from the members' own records, and the series may have further members that aren't given here. A pair of members is compared in the methods that have both. The methods disagree on it if two put it in opposite orders, each by more than any stated margin, and it's otherwise too close to tell if one is within that margin. Signs are counted likewise. A percentage is null where the mean size is within the margin. Agreement between methods doesn't show that they're right.", "quantities": [{"quantity": "the neutral defect's formation energy, with every element from its own phase, in eV", "methods_and_checks": ["Plane-wave DFT, of single defects or pairs in free-standing monolayers, in cells of 72 to 252 sites at Γ, with no spin–orbit coupling. Each charge's lowest shape and spin was searched for, and charged cells are corrected to a lone defect. HSE06, r²SCAN+rVV10 and rev-vdW-DF2 are relaxed on their own lattices. The screened hybrid, whose exact exchange follows the sheet's screening, is a single point on HSE06's structure. X_Y is X on a site of Y, v a vacancy, ad an adatom and i an interstitial. The levels missed their lab check, by about 15% of the gap against 12 that were measured on substrates, and ordered those no better than chance. HSE06's type of doping was right in 24 of 26 cases. No formation energy was checked against a measurement."], "members": [{"member": "Pt_Se–v_Se(across) in PtSe₂", "note": "Its reservoir is a metal that HSE06 suits poorly. The defect overlaps its images, so this value depends on the cell's size. In r²SCAN+rVV10 it moves by +0.35 eV from Γ to the zone's boundary.", "HSE06": 4.29, "r²SCAN+rVV10": 4.53, "rev-vdW-DF2": 4.06}, {"member": "Pt_S–v_S(across) in PtS₂", "note": "Its reservoir is a metal that HSE06 suits poorly. The defect overlaps its images, so this value depends on the cell's size. In r²SCAN+rVV10 it moves by +0.18 eV from Γ to the zone's boundary.", "HSE06": 4.27, "r²SCAN+rVV10": 4.62, "rev-vdW-DF2": 4.26}], "agreement": {"margin": 0.1, "all methods": {"on_each_member's_sign": {"agree": 2, "disagree": 0}, "on_each_pair's_order": {"agree": 0, "disagree": 0, "too_close_to_tell": 1}}, "r²SCAN+rVV10 against HSE06": {"on_each_member's_sign": {"agree": 2, "disagree": 0}, "on_each_pair's_order": {"agree": 0, "disagree": 0, "too_close_to_tell": 1}, "mean_difference": 0.295, "mean_absolute_difference_as_percent_of_the_mean_size": 6.9, "mean_absolute_difference_in_changes_between_members_as_percent_of_their_mean_size": null}, "rev-vdW-DF2 against HSE06": {"on_each_member's_sign": {"agree": 2, "disagree": 0}, "on_each_pair's_order": {"agree": 0, "disagree": 0, "too_close_to_tell": 1}, "mean_difference": -0.12, "mean_absolute_difference_as_percent_of_the_mean_size": 2.8, "mean_absolute_difference_in_changes_between_members_as_percent_of_their_mean_size": null}}}, {"quantity": "the (+1/0) level, in eV above the middle of each method's own gap", "methods_and_checks": ["Plane-wave DFT, of single defects or pairs in free-standing monolayers, in cells of 72 to 252 sites at Γ, with no spin–orbit coupling. Each charge's lowest shape and spin was searched for, and charged cells are corrected to a lone defect. HSE06, r²SCAN+rVV10 and rev-vdW-DF2 are relaxed on their own lattices. The screened hybrid, whose exact exchange follows the sheet's screening, is a single point on HSE06's structure. X_Y is X on a site of Y, v a vacancy, ad an adatom and i an interstitial. The levels missed their lab check, by about 15% of the gap against 12 that were measured on substrates, and ordered those no better than chance. HSE06's type of doping was right in 24 of 26 cases. No formation energy was checked against a measurement."], "members": [{"member": "Pt_Se–v_Se(across) in PtSe₂", "note": "HSE06's gap is 1.98 eV.", "HSE06": -0.52, "screened hybrid": -0.51, "r²SCAN+rVV10": -0.57, "rev-vdW-DF2": -0.54}, {"member": "Pt_S–v_S(across) in PtS₂", "note": "HSE06's gap is 2.69 eV.", "HSE06": -0.65, "screened hybrid": -0.68, "r²SCAN+rVV10": -0.71, "rev-vdW-DF2": -0.7}], "agreement": {"margin": 0.1, "all methods": {"on_each_member's_sign": {"agree": 2, "disagree": 0}, "on_each_pair's_order": {"agree": 1, "disagree": 0}}, "screened hybrid against HSE06": {"on_each_member's_sign": {"agree": 2, "disagree": 0}, "on_each_pair's_order": {"agree": 1, "disagree": 0}, "mean_difference": -0.01, "mean_absolute_difference_as_percent_of_the_mean_size": 3.4, "mean_absolute_difference_in_changes_between_members_as_percent_of_their_mean_size": 30.8}, "r²SCAN+rVV10 against HSE06": {"on_each_member's_sign": {"agree": 2, "disagree": 0}, "on_each_pair's_order": {"agree": 1, "disagree": 0}, "mean_difference": -0.055, "mean_absolute_difference_as_percent_of_the_mean_size": 9.4, "mean_absolute_difference_in_changes_between_members_as_percent_of_their_mean_size": 7.7}, "rev-vdW-DF2 against HSE06": {"on_each_member's_sign": {"agree": 2, "disagree": 0}, "on_each_pair's_order": {"agree": 1, "disagree": 0}, "mean_difference": -0.035, "mean_absolute_difference_as_percent_of_the_mean_size": 6.0, "mean_absolute_difference_in_changes_between_members_as_percent_of_their_mean_size": 23.1}}}, {"quantity": "the (0/-1) level, in eV above the middle of each method's own gap", "methods_and_checks": ["Plane-wave DFT, of single defects or pairs in free-standing monolayers, in cells of 72 to 252 sites at Γ, with no spin–orbit coupling. Each charge's lowest shape and spin was searched for, and charged cells are corrected to a lone defect. HSE06, r²SCAN+rVV10 and rev-vdW-DF2 are relaxed on their own lattices. The screened hybrid, whose exact exchange follows the sheet's screening, is a single point on HSE06's structure. X_Y is X on a site of Y, v a vacancy, ad an adatom and i an interstitial. The levels missed their lab check, by about 15% of the gap against 12 that were measured on substrates, and ordered those no better than chance. HSE06's type of doping was right in 24 of 26 cases. No formation energy was checked against a measurement."], "members": [{"member": "Pt_Se–v_Se(across) in PtSe₂", "note": "HSE06's gap is 1.98 eV.", "HSE06": 0.42, "screened hybrid": 0.49, "r²SCAN+rVV10": 0.55, "rev-vdW-DF2": 0.63}, {"member": "Pt_S–v_S(across) in PtS₂", "note": "HSE06's gap is 2.69 eV.", "HSE06": 0.65, "screened hybrid": 0.66, "r²SCAN+rVV10": 0.74, "rev-vdW-DF2": 0.79}], "agreement": {"margin": 0.1, "all methods": {"on_each_member's_sign": {"agree": 2, "disagree": 0}, "on_each_pair's_order": {"agree": 1, "disagree": 0}}, "screened hybrid against HSE06": {"on_each_member's_sign": {"agree": 2, "disagree": 0}, "on_each_pair's_order": {"agree": 1, "disagree": 0}, "mean_difference": 0.04, "mean_absolute_difference_as_percent_of_the_mean_size": 7.5, "mean_absolute_difference_in_changes_between_members_as_percent_of_their_mean_size": 26.1}, "r²SCAN+rVV10 against HSE06": {"on_each_member's_sign": {"agree": 2, "disagree": 0}, "on_each_pair's_order": {"agree": 1, "disagree": 0}, "mean_difference": 0.11, "mean_absolute_difference_as_percent_of_the_mean_size": 20.6, "mean_absolute_difference_in_changes_between_members_as_percent_of_their_mean_size": 17.4}, "rev-vdW-DF2 against HSE06": {"on_each_member's_sign": {"agree": 2, "disagree": 0}, "on_each_pair's_order": {"agree": 1, "disagree": 0}, "mean_difference": 0.175, "mean_absolute_difference_as_percent_of_the_mean_size": 32.7, "mean_absolute_difference_in_changes_between_members_as_percent_of_their_mean_size": 30.4}}}]}